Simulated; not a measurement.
{"formula": "AgPdPt2O6", "space_group": "Cmmm", "property": "plasma frequency and Fermi velocity", "method": {"name": "r²SCAN", "program": "The DFT code and BoltzTraP2 26.3.1", "known_error": "In our tests on 28 metals, its plasma frequencies missed the measured ones by 13% in the median and were mostly too high, most of all in the magnets Fe and FeSn, at 1.7 and 2.6 times the measured."}, "notes": ["BoltzTraP2 interpolated the bands from 784 irreducible k-points. The sums over the Fermi surface are at 300 K, without spin–orbit coupling. The plasma frequency is Drude's, unscreened. All electrons are taken to have one mean free path λ, which isn't calculated. Correlations that make electrons heavier are left out.", "These are the figures of the magnetic order that is given, and can change much with that order.", "The remaining notes are on the crystal's structure and ground state.", "Without a U, r²SCAN can turn an insulating oxide or halide with moments into a metal.", "r²SCAN can give a metal moments that are too large, or that the real one lacks, and can choose the wrong order."], "caution": "The crystal's structure or ground state is in some doubt; see the notes after the results.", "structure": {"cell": {"a": 7.227, "b": 10.328, "c": 3.122}, "sites": [["Ag", "2a", 0, 0, 0], ["Pd", "2b", 0.5, 0, 0], ["Pt", "4f", 0.25, 0.25, 0.5], ["O", "4j", 0, 0.1638, 0.5], ["O", "8p", 0.2022, 0.369, 0]], "relaxed_in": "r²SCAN", "starting_structure": "a calculated one from the Open Quantum Materials Database"}, "values": {"plasma_frequency_eV": 1.89, "rms_fermi_velocity_1e5_m_per_s": 2.55, "resistivity_times_mean_free_path_1e-16_ohm_m2": 36.9, "lowest_plasma_frequency_eV": 1.72, "highest_plasma_frequency_eV": 2.2, "resistivity_times_mean_free_path_along_best_axis_1e-16_ohm_m2": 28.1, "resistivity_times_mean_free_path_along_worst_axis_1e-16_ohm_m2": 44.9, "spin_polarisation_of_current_percent": -46}, "ground_state": {"method": "r²SCAN", "program": "dft", "energy_above_hull_meV_per_atom": 0, "magnetic_order": "ferromagnetic", "kind_of_order_is_decided_in_this_method": false}, "notes_on_the_results": {"notes": ["The plasma frequency is 2.20 eV along c, 1.73 along a and 1.72 along b, with a root mean square of 1.89.", "The resistivity times λ is 28.1 × 10⁻¹⁶ Ω m² along c, 42.6 along a and 44.9 along b, with a harmonic mean of 36.9.", "The mean plasma frequency is 0.99 eV for the majority spin and 1.62 eV for the minority spin, which add in squares. In these sums the two spins have 0.09 and 0.16 states per eV and atom, with root-mean-square velocities of 2.22 and 2.72 × 10⁵ m/s. With one relaxation time, the current's spin polarisation is 46%, in favour of the minority spin.", "The remaining notes are on the crystal's structure and ground state.", "The magnetic order is undecided, since the lowest states are too close to rank with confidence."]}, "run_times": {"this_property": ["r²SCAN single point with band energies, 5 runs (10 atoms, 768 k-points, spin-polarised): from 21 s (bands at 120 k-points) to 32 s (bands at 784 k-points) on 16 vCPUs (AMD EPYC), summing to 2.1 min.", "BoltzTraP2, band interpolation and Boltzmann transport, 3 runs (10 atoms, 5 bands): from 4 s (120 irreducible k-points) to 7 s (784 irreducible k-points) on 4 vCPUs (AMD EPYC), summing to 15 s.", "Together these used 35 vCPU-minutes."]}}